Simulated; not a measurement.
{"formula": "NaMgAs", "space_group": "P4/nmm", "property": "Seebeck coefficient against doping and temperature", "of": {"carriers": "holes"}, "method": {"name": "Boltzmann equation at a constant relaxation time, on r²SCAN's bands with spin–orbit coupling", "program": "The DFT code and BoltzTraP2 26.3.1", "known_error": "In our only tests with gaps over 1 eV in r²SCAN, on three oxides and TiCoSb, whose gaps reach 2.2 eV, it fell short of all 14 measured coefficients, typically by a third."}, "notes": ["BoltzTraP2 interpolated the bands from 186 k-points that symmetry leaves distinct, and misses further points near the edges by about 1 meV.", "Each mass is that of one parabolic band with as many holes and the same conductivity or Seebeck coefficient.", "The values without an axis are for grains of all orientations side by side.", "While one sign of carrier conducts, the coefficient depends on how the relaxation time changes with energy, and not on its length. The second set of values has scattering in proportion to the density of states, which in doped crystals missed measurements by more, nearly always falling short, and sometimes had the wrong sign.", "The highest power factor is sought among the dopings of 10¹⁷ to 10²¹ per cm³ that give the coefficient the carriers' own sign, and leave the Fermi level within 0.5 eV of the gap.", "Doping only moves the Fermi level in the static crystal's bands, which is crude at 10²¹ per cm³. Phonon drag and polarons are left out, and whether the crystal can be so doped or so heated isn't calculated.", "The remaining notes are on the crystal's structure and ground state.", "The gap in r²SCAN is typically 20 to 30% too narrow, by our tests."], "caution": "Some of these results are doubtful; see the notes after them.", "values": {"net_doping_per_cm3": [1e+18, 1e+19, 1e+20, 1e+21], "seebeck_coefficient_microvolt_per_K": {"300 K": [547, 357, 201, 74], "600 K": [686, 488, 296, 125], "900 K": [744, 546, 349, 165]}, "seebeck_coefficient_with_scattering_by_density_of_states_microvolt_per_K": {"300 K": [387, 199, 74, 34], "600 K": [551, 355, 179, 69], "900 K": [638, 442, 252, 102]}, "seebeck_coefficient_by_axis_microvolt_per_K": {"a": {"300 K": [546, 357, 203, 77], "600 K": [688, 491, 299, 128], "900 K": [746, 547, 351, 166]}, "c": {"300 K": [550, 357, 186, 37], "600 K": [655, 457, 263, 92], "900 K": [719, 521, 325, 153]}}, "conductivity_over_relaxation_time_1e18_per_ohm_m_s": {"300 K": [0.038, 0.37, 3.4, 27], "600 K": [0.03, 0.29, 2.9, 24], "900 K": [0.025, 0.25, 2.4, 22]}, "conductivity_over_relaxation_time_by_axis_1e18_per_ohm_m_s": {"a": {"300 K": [0.052, 0.5, 4.5, 38], "600 K": [0.041, 0.41, 4.0, 34], "900 K": [0.035, 0.35, 3.4, 30]}, "c": {"300 K": [0.011, 0.11, 0.97, 5.6], "600 K": [0.0072, 0.072, 0.68, 4.5], "900 K": [0.0053, 0.053, 0.51, 3.9]}}, "undoped_seebeck_coefficient_microvolt_per_K": {"900 K": -616}, "undoped_seebeck_coefficient_with_scattering_by_density_of_states_microvolt_per_K": {"900 K": -883}, "undoped_seebeck_coefficient_by_axis_microvolt_per_K": {"a": {"900 K": -569}, "c": {"900 K": -832}}, "undoped_conductivity_over_relaxation_time_1e18_per_ohm_m_s": {"900 K": 0.0003}, "undoped_conductivity_over_relaxation_time_by_axis_1e18_per_ohm_m_s": {"a": {"900 K": 0.00037}, "c": {"900 K": 0.00016}}, "undoped_carriers_of_each_sign_per_cm3": {"900 K": 1900000000000000.0}, "fermi_level_below_the_valence_band_top_eV": {"300 K": [-0.08, -0.02, 0.05, 0.17], "600 K": [-0.25, -0.13, -0.01, 0.15], "900 K": [-0.45, -0.27, -0.09, 0.12]}, "conductivity_mass_in_electron_masses": {"300 K": [0.74, 0.76, 0.84, 1.0], "600 K": [0.95, 0.96, 0.98, 1.2], "900 K": [1.1, 1.1, 1.2, 1.3]}, "seebeck_mass_in_electron_masses": {"300 K": [1.5, 1.6, 2.1, 2.6], "600 K": [2.2, 2.2, 2.3, 2.4], "900 K": [2.3, 2.3, 2.3, 2.3]}, "highest_power_factor_over_relaxation_time_1e10_W_per_m_K2_s": {"300 K": 17, "600 K": 40, "900 K": 59}, "doping_at_that_power_factor_per_cm3": {"300 K": 4e+20, "600 K": 6e+20, "900 K": 1e+21}, "seebeck_coefficient_at_that_power_factor_microvolt_per_K": {"300 K": 119, "600 K": 157, "900 K": 168}, "gap_of_these_bands_eV": 1.61}, "structure": {"origin_choice": 2, "cell": {"a": 4.393, "c": 7.111}, "sites": [["Na", "2c", 0.25, 0.25, 0.3674], ["Mg", "2a", 0.75, 0.25, 0], ["As", "2c", 0.25, 0.25, 0.7843]], "relaxed_in": "r²SCAN", "starting_structure": "a measured one from the Crystallography Open Database"}, "ground_state": {"method": "r²SCAN", "program": "dft", "energy_above_hull_meV_per_atom": 0, "magnetic_order": "none"}, "notes_on_the_results": {"notes": ["The bands have a gap of 1.61 eV, against a gap of 1.70 eV without spin–orbit coupling.", "Within 0.3 eV of their top, the valence bands have maxima at Γ (one valley) and at Γ (one valley, 0.14 eV lower).", "The undoped values hang on the gap, and the coefficient above all on the assumption that electrons and holes have the same relaxation time. At 900 K they hold only for a perfect crystal, since a real one's defects can outnumber so few carriers. At 900 K the coefficient can be tens of μV/K off, since the sums count no state over 18 kT from the Fermi level. At 300 and 600 K the gap is too wide for the sums to give them."]}, "run_times": {"this_property": ["r²SCAN+SOC single point with band energies, 3 runs (6 atoms, 64 k-points): from 6 s (bands at 40 k-points) to 7 s (bands at 67 k-points) on 16 vCPUs (AMD EPYC), summing to 19 s.", "r²SCAN+SOC single point with band energies (6 atoms, 64 k-points, bands at 20 k-points): 15 s on 4 vCPUs (AMD EPYC).", "BoltzTraP2, band interpolation and Boltzmann transport (6 atoms, 6 bands, 186 irreducible k-points): 11 s on 4 vCPUs (AMD EPYC).", "BoltzTraP2, band interpolation and search for valleys (6 atoms, 6 bands, 186 irreducible k-points): 9 s on 4 vCPUs (AMD EPYC).", "Together these used 7.4 vCPU-minutes."]}}